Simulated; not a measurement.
{"formula": "CoGeSe", "space_group": "P2_1", "property": "electric field gradients and quadrupole couplings", "method": {"name": "r²SCAN", "program": "dft", "known_error": "In our tests on 74 crystals, 83 quadrupole couplings of various elements lay typically 10% from the measured ones, and within 25% four times in five, though small ones can be far off."}, "notes": ["The gradients are for atoms at rest. Vzz is the tensor's principal value of largest size. A coupling is the size of eQVzz/h, for the isotope's tabulated quadrupole moment Q (Stone, IAEA, INDC(NDS)-0833, 2021). A site's number counts its element's sites in the structure's order.", "The remaining notes are on the crystal's structure and ground state.", "r²SCAN puts the magnetic metals Cr, Fe and Co too low in energy beside many of their compounds, so this crystal's energy above the hull may be too high."], "caution": "Some of these results are doubtful; see the notes after them.", "values": {"sites": {"Ge1": {"Vzz_1e21_V_per_m2": 13.4, "asymmetry": 0.81, "isotope": "73Ge", "quadrupole_coupling_size_MHz": 63.4, "highest_NQR_line_MHz": 9.98}, "Ge2": {"Vzz_1e21_V_per_m2": -19.9, "asymmetry": 0.19, "isotope": "73Ge", "quadrupole_coupling_size_MHz": 94.3, "highest_NQR_line_MHz": 15.7}, "Co1": {"Vzz_1e21_V_per_m2": 5.0, "asymmetry": 0.59, "Vzz_axis": "towards a neighbouring Se", "isotope": "59Co", "quadrupole_coupling_size_MHz": 50.7, "highest_NQR_line_MHz": 10.5}, "Co2": {"Vzz_1e21_V_per_m2": 5.81, "asymmetry": 0.97, "Vzz_axis": "at 77° to its shortest bond (to Se)", "isotope": "59Co", "quadrupole_coupling_size_MHz": 59.0, "highest_NQR_line_MHz": 11.4}, "Se1": {"Vzz_1e21_V_per_m2": -7.61, "asymmetry": 0.35}, "Se2": {"Vzz_1e21_V_per_m2": 8.31, "asymmetry": 0.76}}}, "structure": {"cell": {"a": 5.957, "b": 5.869, "c": 6.01, "beta": 115.68}, "sites": [["Ge", "2a", 0.149, 0, 0.1222], ["Ge", "2a", 0.3504, 0.4962, 0.4219], ["Co", "2a", 0.2648, 0.1436, 0.5423], ["Co", "2a", 0.2815, 0.6426, 0.0326], ["Se", "2a", 0.1512, 0.7667, 0.6195], ["Se", "2a", 0.3395, 0.2706, 0.9265]], "relaxed_in": "r²SCAN", "starting_structure": "a guess, made by putting other elements into a known structure and scaling its cell"}, "ground_state": {"method": "r²SCAN", "program": "dft", "energy_above_hull_meV_per_atom": 56, "magnetic_order": "none"}, "notes_on_the_results": {"notes": ["By Löwdin's projections, Co1's d orbitals hold 7.95 electrons, and dxy + dx²−y² − (dxz + dyz)/2 − dz² is +0.10, with z along the axis of Vzz; Co2's d orbitals hold 7.95 electrons, and dxy + dx²−y² − (dxz + dyz)/2 − dz² is +0.11, with z along the axis of Vzz. These counts move charge from anions to cations, so they compare only between sites with like neighbours, and to about 0.03 electron. A positive imbalance makes Vzz more positive, but uneven p orbitals, which aren't counted, often outweigh it.", "Where the asymmetry is near 1, Vzz's sign and axis say little.", "The remaining notes are on the crystal's structure and ground state.", "Another structure of this formula, one built by analogy in space group Pbca, lies 11 meV per atom below the crystal.", "In r²SCAN, a gap as narrow as this crystal's is often half the real one, or less."]}, "run_times": {"this_property": ["r²SCAN single point with electric field gradients (12 atoms, 192 k-points): 52 s on 4 vCPUs (AMD EPYC).", "r²SCAN single point (12 atoms, 192 k-points): 78 s on 4 vCPUs (AMD EPYC).", "Together these used 8.7 vCPU-minutes."]}}